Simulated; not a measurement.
{"formula": "Tl2CdNiF6", "space_group": "Fm-3m", "property": "refractive index and optical absorption", "method": {"name": "r²SCAN+U by independent particles, moved to HSE06's gap, without excitons, local fields, phonons or spin–orbit coupling", "program": "dft", "known_error": "We have no test on magnets, and in our tests on 54 other crystals with direct gaps over 1.2 eV, it missed the refractive index measured below the gap by 3% on average."}, "notes": ["In a magnet one shift for all transitions is crude, and those within an ion's own shell, which colour many such crystals, are missing. Its magnetic order, with its orbitals, has less symmetry than the given structure, and so adds to any difference between polarisations. Domains, or warmth, would average that part out. If p, d or f levels of Tl form a band edge, spin–orbit coupling mixes them, which can brighten a weak or forbidden transition, though not one that parity forbids, and can shrink the spread between polarisations.", "Spin–orbit coupling, which is left out, narrows the band gap by an estimated 0.12 eV, and may move the onsets by as much.", "The onsets share the error of HSE06's gap. In our tests on 44 magnetic insulators of 3d metals, HSE06 missed the measured gap, mostly an edge of absorption, by 0.7 eV on average, and was usually too wide.", "The remaining notes are on the crystal's structure and ground state.", "In our tests on five chlorides and bromides, the gap in r²SCAN with a U was up to 1.5 eV too narrow. We have tested no fluoride, whose gap may be several eV too narrow.", "With spin–orbit coupling a gap in r²SCAN+U is usually too narrow, so it needn't be nearer the real one than the gap without.", "r²SCAN+U can choose the wrong magnetic order, or give one to a crystal that really has none."], "caution": "Some of these results are doubtful; see the notes after them.", "structure": {"cell": {"a": 8.478}, "sites": [["Tl", "8c", 0.25, 0.25, 0.25], ["Cd", "4a", 0, 0, 0], ["Ni", "4b", 0.5, 0.5, 0.5], ["F", "24e", 0.2623, 0, 0]], "relaxed_in": "r²SCAN+U (U = 2.4 eV on Ni)", "starting_structure": "a calculated one from the Alexandria database"}, "values": {"refractive_index_at_long_wavelengths": 1.8, "electronic_permittivity": 3.25, "refractive_index_at_589_nm": 1.84, "abbe_number": 33, "onset_of_direct_absorption_at_1_per_μm_eV": 4.94, "onset_above_band_gap_eV": 0.26, "onset_of_direct_absorption_at_10_per_μm_eV": 5.21, "direct_absorption_at_589_nm_per_μm": 0, "efficiency_of_an_ideal_solar_cell_0.5_μm_thick_by_direct_absorption_percent": 0.0}, "ground_state": {"method": "r²SCAN+U", "program": "dft", "energy_above_hull_meV_per_atom": 0, "magnetic_order": "antiferromagnetic"}, "notes_on_the_results": {"notes": ["Every transition is moved up by 0.79 eV, which makes the least direct gap 4.67 eV, as in HSE06. That is also its band gap.", "The transition across r²SCAN+U's least direct gap is forbidden or nearly so: its Kane energy 2|p|²/m is under 0.01 eV. The first transition at that point whose mean Kane energy is 1 eV or more lies 0.26 eV higher.", "Some polarisation reaches 1 per μm at 4.93 eV, and at 5.06 eV all of them do, a spread of 0.13 eV.", "Up to 12 eV, the mean ε₂, smoothed by 0.1 eV, has peaks of 4.0 at 7.5 eV and 4.6 at 8.9 eV.", "The order of its spins splits polarisations that the given structure makes alike, so the spread of the onsets is unsure, and the birefringence may owe something to that order."]}, "run_times": {"this_property": ["HSE06 single point with band energies (20 atoms, 32 k-points, bands at 1 k-point, spin-polarised): 30 s on 16 vCPUs (Intel Xeon).", "r²SCAN+U single point with independent-particle optics (20 atoms, 216 k-points, 180 bands, k·p interpolation between the k-points, spin-polarised): 95 s on 16 vCPUs (Intel Xeon).", "r²SCAN+U single point with independent-particle optics (20 atoms, 216 k-points, 1 k-point for the optics, 46 empty bands, spin-polarised): 46 s on 16 vCPUs (Intel Xeon).", "Together these used 46 vCPU-minutes."]}}